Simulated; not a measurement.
{"title": "On bare hexagonal La₂O₃(0001), one La atom takes 3 HCOO", "sort": "removal by an acid", "process": "A model of a step in thermal atomic layer etching. Materials and reagents are varied systematically, so this pair needn't be a known or workable etch.", "surface": "bare hexagonal La₂O₃(0001). The reacting atom is one of the top La atoms, chosen for its low coordination. It starts with 6 O as neighbours.", "notation": "Each energy is that of its equation's right side less the left, so it's negative where energy is released. What isn't in square brackets is a gas.", "series": [{"series": "On oxides, a metal atom takes 3 HCOO", "what_changes": "the surface", "here": "bare hexagonal La₂O₃(0001)"}, {"series": "On bare hexagonal La₂O₃(0001), one La atom takes 3 of an anionic ligand", "what_changes": "the ligand", "here": "HCOO"}, {"series": "On bare hexagonal La₂O₃(0001), one La atom takes one HCOO after another", "what_changes": "their number", "here": 3}, {"series": "On oxides, a metal atom takes as many HCOO as its valence", "what_changes": "the surface", "here": "bare hexagonal La₂O₃(0001)"}], "method": {"slab": "The slab was cut from the bulk crystal, with 2 layers of five planes, of which the lowest is held. Its back is bare and relaxed. For this record DFT relaxed all but the 45 held atoms of the slab's 90 (La₃₆O₅₄), in a periodic cell of 11.79 by 11.79 Å at 120° (1.20 nm²) that is 30 Å high.", "dft": "Plane-wave PAW DFT in our DFT code, with a cutoff of 570 eV (around which the plane waves fade out), a 2×2 mesh of k-points shifted from Γ by 0.5 and 0.5 of a step, Gaussian smearing of 0.02 eV and a dipole correction. Each gas is one molecule in a box, at the same cutoff. Structures were converged on r²SCAN+rVV10's own forces, to 0.03 eV/Å unless a doubt says otherwise, by our optimiser, in which a learned potential only chooses the next point. Each energy is then a single point with a search for lower electronic states, magnetic ones included. The values in HSE06-D3(BJ), rev-vdW-DF2, RPBE and ωB97M-V are such single points on r²SCAN+rVV10's structures, and not those methods' own minima or saddles. RPBE has no dispersion term, so can put a state that dispersion binds, as it does a large adsorbed molecule, far too high.", "search": "Each changed surface was searched with the potential PET-MAD-S 1.6, learned from r²SCAN without spin, with D3(BJ) added, in 480 relaxations from random starts, short hot dynamics, ligands placed anew, hops of anions and hops of protons. Only forms in which every ligand is whole and bonded to the reacting atom, and no other metal atom has moved by over 1.6 Å, were counted. Those counts include a deeper search, from new starts and with more moves of anions, for the surface with 2 HCOO on its La atom and 2 H on its O atoms, the surface with 3 HCOO on its La atom and 3 H on its O atoms and the surface without its La atom and with 3 H in its place. The vacancy was also searched without the limit on moves, which gained 0.1 eV at most. More starts were then made from these states' forms and their relatives' (with other ligands, or more or fewer, on this slab or a like one), and most were first relaxed and ranked with a second learned potential. Such a start led DFT to the given form of [the surface with 3 HCOO on its La atom and 3 H on its O atoms]. This record's counts and times leave out that ranking, and the starts that weren't kept. Molecules' shapes and spins were searched with the learned potential OrbMol-v2. DFT relaxed the lowest one or few of each, and its own lowest is given. A lower form may exist.", "crystal": "The bulk crystal is La₂O₃ in the space group P-3m1, relaxed in r²SCAN+rVV10, with a 6×6×3 mesh of k-points."}, "known_errors": ["This sort missed our check against whether acetylacetone etches oxide powders continuously, a little or not at all, which tests only an order. Over 9 cases, the energy of an atom's whole removal from one flat face in r²SCAN+rVV10 put 7 of 20 like pairs (35%) in the measured order, where the mark was 75% and chance gives 50%. So these energies alone don't tell which oxides an acid etches. No other acid was tested. Split afterwards, 4 of 6 pairs of one valence were right, but only 3 of the other 14. The likely reason is that these energies lack the entropy of the gas that is used up, and so favour a metal that takes more ligands.", "A search with twice the effort and another seed led DFT to a form of one of the changed surfaces over 0.1 eV lower in 11 of 46 repeated cases (by up to 1.33 eV). Those repeats were made without any deeper search. On halides, slabs with 1.5 to 2.1 times the atoms changed 12 cases' energies by 0.076 eV on average (2.1% of their mean size), and by at most 0.22. VASP, on the same structures and where it found the same total moments, changed 26 cases' energies by 0.035 eV on average (1.3% of their mean size), and by at most 0.18. A finer k-mesh changed 24 cases' energies by 0.007 eV on average (0.2% of their mean size), and by at most 0.08.", "With two or more ligands on the atom, one search alone can miss a far lower form. ", "Molecules and crystals passed our check of the changes between like cases, against measured or tabulated enthalpies, which include the vibrations that these energies lack. r²SCAN+rVV10's mean errors, with their shares of the enthalpies' mean size, were 0.17 eV (5%) for 19 sublimations of halides, 0.10 eV (9%) for 13 gaseous dimers and adducts, 0.31 eV (33%) for 9 gas reactions that each exchange two to four F for Cl (half of it from InF₃ alone) and 0.33 eV (35%) for 4 reactions that form gaseous acetylacetonates. In the first two groups its values mostly lie above the enthalpies. On r²SCAN+rVV10's structures the four shares were 4, 8, 50 and 52% in HSE06-D3(BJ); 11, 10, 39 and 46% in rev-vdW-DF2; 43, 42, 41 and 53% in RPBE; 4, 5, 35 and 24% in ωB97M-V.", "Energies are electronic ones, extrapolated to no smearing, with no zero-point, thermal or entropy terms and no spin–orbit coupling. They hold for this slab and coverage, and the slab's size wasn't varied for this case.", "These are differences between minima. No barrier was calculated, nor any decomposition of the ligands, and each gas is the one written molecule, though some would condense or form larger ones."], "values": [{"quantity": "energy to take up the last ligand from its acid", "definition": "[the surface with 2 HCOO on its La atom and 2 H on its O atoms] + HCOOH → [the surface with 3 HCOO on its La atom and 3 H on its O atoms]", "eV": {"r²SCAN+rVV10": -2.24, "HSE06-D3(BJ)": -2.18, "rev-vdW-DF2": -1.92, "RPBE": -1.14, "ωB97M-V": -2.31}, "agreement": "The 4 methods with dispersion agree on the sign, and span 0.39 eV, or 17% of r²SCAN+rVV10's value. RPBE, without dispersion, has the same sign as r²SCAN+rVV10."}, {"quantity": "energy for the atom to leave with its ligands", "definition": "[the surface with 3 HCOO on its La atom and 3 H on its O atoms] → [the surface without its La atom and with 3 H in its place] + La(HCOO)₃", "eV": {"r²SCAN+rVV10": 5.06, "HSE06-D3(BJ)": 5.2, "rev-vdW-DF2": 4.29, "RPBE": 1.57, "ωB97M-V": 5.23}, "agreement": "The 4 methods with dispersion agree on the sign, and span 0.94 eV, or 19% of r²SCAN+rVV10's value. RPBE, without dispersion, has the same sign as r²SCAN+rVV10."}, {"quantity": "energy of the whole removal from this site", "definition": "[the starting surface] + 3 HCOOH → [the surface without its La atom and with 3 H in its place] + La(HCOO)₃", "eV": {"r²SCAN+rVV10": -1.37, "HSE06-D3(BJ)": -1.19, "rev-vdW-DF2": -1.25, "RPBE": -1.73, "ωB97M-V": -1.36}, "agreement": "The 4 methods with dispersion agree on the sign, and span 0.18 eV, or 13% of r²SCAN+rVV10's value. RPBE, without dispersion, has the same sign as r²SCAN+rVV10."}, {"quantity": "energy of the whole removal from the bulk crystal", "definition": "[one La atom's share of the bulk crystal] + 3 HCOOH → La(HCOO)₃ + 1.5 H₂O", "eV": {"r²SCAN+rVV10": 0.16, "HSE06-D3(BJ)": 0.39, "rev-vdW-DF2": 0.14, "RPBE": -0.63, "ωB97M-V": 0.2}, "agreement": "The 4 methods with dispersion agree on the sign, and span 0.25 eV, or 156% of r²SCAN+rVV10's value. RPBE, without dispersion, has the opposite sign to r²SCAN+rVV10."}], "states": {"about": "All of these are r²SCAN+rVV10's, unless a key names another method. An atom's number is its place in the cell, and a bonded neighbour is any atom within about 1.3 times the sum of the covalent radii. A slab's gap and edges are those of the whole thin slab at its k-points, surface states and underside included, so they aren't the material's own. Those points omit Γ, so they can overstate even the slab's gap, and serve only to compare states. Where a molecule has no bound empty level, its LUMO is a state of its box. The dipole is the whole cell's, and is positive where its positive end is on top. Numbers differ from state to state. Positions are those of the reacting atom, its ligands and their bonded neighbours, or of the atoms around a vacancy, with the vacuum along +z.", "each": [{"state": "the starting surface", "formula": "La₃₆O₅₄", "bonded_neighbours_Å": {"La78": "O87 2.35, O90 2.35, O86 2.35, O69 2.72, O70 2.72, O72 2.72"}, "bonds_that_tie_it_to_the_surface_Å": {"La78": [2.35, 2.35, 2.35, 2.72, 2.72, 2.72]}, "bader_charges_e": {"La78": 2.09}, "gap_eV": {"r²SCAN+rVV10": 4.45, "HSE06-D3(BJ)": 5.39}, "band_edges_from_the_vacuum_eV": {"r²SCAN+rVV10": {"highest_filled": -5.74, "lowest_empty": -1.29}, "HSE06-D3(BJ)": {"highest_filled": -6.37, "lowest_empty": -0.98}}, "dipole_e_Å": 0.01, "positions_Å": "O69 0.00 6.80 14.16; O70 1.96 10.20 14.16; O72 3.92 6.80 14.16; La78 1.96 7.94 15.67; O86 1.96 5.67 16.27; O87 0.00 9.07 16.27; O90 3.92 9.07 16.27"}, {"state": "the surface with 2 HCOO on its La atom and 2 H on its O atoms", "formula": "La₃₆C₂H₄O₅₈", "other_starts_relaxed_by_dft_lie_higher_by_eV": [0.03, 0.05, 0.15], "bonded_neighbours_Å": {"La78": "8 O at 2.28 to 2.92", "H99": "O82 0.97", "H100": "O87 0.97"}, "bonds_that_tie_it_to_the_surface_Å": {"La78": [2.28, 2.34, 2.63, 2.71, 2.75, 2.92]}, "ligands'_bonds_to_metal_atoms_Å": ["HCOO: O91–La74 2.94, O91–La78 2.61, O93–La74 2.55", "HCOO: O95–La81 2.55, O97–La77 2.61, O97–La78 2.72"], "rise_from_its_starting_place_Å": 0.09, "bader_charges_e": {"La78": 2.14, "O91": -1.31, "O93": -1.29, "O95": -1.26, "O97": -1.32, "sum over the ligands": -1.64}, "gap_eV": {"r²SCAN+rVV10": 4.29, "HSE06-D3(BJ)": 5.32}, "dipole_e_Å": -0.05}, {"state": "the surface with 3 HCOO on its La atom and 3 H on its O atoms", "formula": "La₃₆C₃H₆O₆₀", "other_starts_relaxed_by_dft_lie_higher_by_eV": [0.06, 0.06, 0.08, 0.1], "bonded_neighbours_Å": {"La78": "8 O at 2.33 to 2.82", "H91": "O82 0.96", "H92": "O88 0.96", "H93": "O86 0.96"}, "bonds_that_tie_it_to_the_surface_Å": {"La78": [2.33, 2.34, 2.51, 2.7, 2.71]}, "ligands'_bonds_to_metal_atoms_Å": ["HCOO: O94–La79 2.60, O96–La76 2.83, O96–La78 2.62, O96–La79 2.89", "HCOO: O98–La75 2.73, O98–La78 2.82, C99–La75 3.06, O100–La75 2.73, O100–La76 2.67", "HCOO: O102–La78 2.73, O102–La81 2.70, O104–La77 2.64"], "rise_from_its_starting_place_Å": 0.11, "bader_charges_e": {"La78": 2.17, "O94": -1.28, "O96": -1.31, "O98": -1.29, "O100": -1.3, "O102": -1.31, "O104": -1.27, "sum over the ligands": -2.48}, "gap_eV": {"r²SCAN+rVV10": 4.19, "HSE06-D3(BJ)": 5.24}, "band_edges_from_the_vacuum_eV": {"r²SCAN+rVV10": {"highest_filled": -5.57, "lowest_empty": -1.38}, "HSE06-D3(BJ)": {"highest_filled": -6.17, "lowest_empty": -0.92}}, "dipole_e_Å": 0.02, "positions_Å": "O69 0.21 6.34 14.30; O72 3.76 6.28 14.34; La75 -1.97 7.95 15.80; La76 0.08 11.23 15.84; La77 4.09 4.51 15.92; La78 1.99 7.74 15.78; La79 3.88 11.27 15.62; La81 5.95 7.88 15.74; O82 5.91 12.41 16.80; O86 1.85 5.43 16.75; O87 0.12 8.99 15.18; O88 1.97 12.69 16.77; O90 3.90 8.97 15.22; H91 5.71 12.20 17.72; H92 2.13 12.66 17.72; H93 2.03 5.43 17.70; O94 3.91 10.73 18.16; C95 2.90 10.02 18.27; O96 2.04 9.85 17.33; H97 2.70 9.51 19.23; O98 -0.05 7.67 17.72; C99 -0.32 8.78 18.24; O100 -1.03 9.67 17.70; H101 0.08 9.00 19.25; O102 4.03 7.35 17.55; C103 4.19 6.52 18.51; O104 4.04 5.29 18.45; H105 4.48 6.96 19.49"}, {"state": "HCOOH", "formula": "CH₂O₂", "bonded_neighbours_Å": {"H1": "O2 0.97"}, "bader_charges_e": {"H1": 0.59, "O4": -1.21}}, {"state": "the surface without its La atom and with 3 H in its place", "formula": "La₃₅H₃O₅₄", "other_starts_relaxed_by_dft_lie_higher_by_eV": [0.25, 0.39, 0.44], "bonded_neighbours_Å": {"H90": "O85 0.96", "H91": "O86 0.96", "H92": "O89 0.96", "O85": "H90 0.96, La77 2.44, La74 2.44", "O86": "H91 0.96, La76 2.44, La75 2.45", "O89": "H92 0.96, La78 2.44, La80 2.45", "O70": "La61 2.47, La78 2.58, La76 2.59, La63 2.83, La60 2.84", "O72": "La62 2.45, La80 2.49, La77 2.66, La63 2.74, La59 2.90", "O69": "La56 2.45, La75 2.50, La74 2.65, La60 2.75, La59 2.90"}, "gap_eV": {"r²SCAN+rVV10": 4.36, "HSE06-D3(BJ)": 5.16}, "dipole_e_Å": 0.13, "positions_Å": "O69 -0.36 6.74 14.15; O70 1.97 10.51 14.17; O72 4.28 6.75 14.15; O85 1.96 5.69 15.98; O86 -0.29 9.24 16.77; O89 4.24 9.26 16.80; H90 1.97 6.66 15.94; H91 0.30 8.89 17.44; H92 3.72 8.95 17.55"}, {"state": "La(HCOO)₃", "formula": "LaC₃H₃O₆", "bonded_neighbours_Å": {"La1": "O8 2.45, O10 2.45, O2 2.45, O4 2.45, O12 2.45, O6 2.45, C11 2.79, C3 2.79, C7 2.79"}, "bader_charges_e": {"La1": 2.26, "O2": -1.26, "O4": -1.26, "O6": -1.26, "O8": -1.26, "O10": -1.26, "O12": -1.26}, "homo_lumo_gap_eV": {"r²SCAN+rVV10": 5.44, "HSE06-D3(BJ)": 7.25}, "positions_Å": "La1 9.30 7.96 8.74; O2 11.17 6.52 8.09; C3 11.83 7.50 7.64; O4 11.39 8.68 7.67; H5 12.83 7.32 7.22; O6 7.64 8.97 7.25; C7 7.04 7.87 7.10; O8 7.43 6.81 7.67; H9 6.15 7.83 6.45; O10 9.20 9.47 10.66; C11 9.03 8.51 11.46; O12 8.99 7.30 11.07; H13 8.93 8.72 12.54"}, {"state": "H₂O", "formula": "H₂O", "bonded_neighbours_Å": {"H1": "O2 0.96"}, "bader_charges_e": {"H1": 0.57, "O2": -1.14}}]}, "run_times": ["r²SCAN+rVV10 relaxation in our DFT code, with the learned potential PET-MAD choosing the steps, 19 runs (90 to 105 atoms): 78 to 493 s each on 16 vCPUs (AMD EPYC, AMD EPYC 9755, Intel Xeon).", "r²SCAN+rVV10 single point in our DFT code, with a search for lower electronic states, 19 runs (90 to 105 atoms): 153 to 566 s each on 16 vCPUs (AMD EPYC, AMD EPYC 9755, Intel Xeon).", "search for low forms with the learned potential PET-MAD and D3(BJ), 9 runs (92 to 105 atoms): 586 to 3,687 s each on 16 vCPUs (AMD EPYC, Intel Xeon).", "search for low forms with the learned potential PET-MAD and D3(BJ) (90 atoms): 1,950 s on 32 vCPUs (AMD EPYC).", "rev-vdW-DF2 single point in our DFT code, with a search for lower electronic states, 5 runs (90 to 105 atoms): 117 to 351 s each on 16 vCPUs (AMD EPYC, AMD EPYC 9755).", "RPBE single point in our DFT code, with a search for lower electronic states, 5 runs (90 to 105 atoms): 108 to 624 s each on 16 vCPUs (AMD EPYC, AMD EPYC 9755, Intel Xeon).", "HSE06-D3(BJ) single point in our DFT code, with a search for lower electronic states, 3 runs (90 to 92 atoms): 26 to 36 s each on one H200.", "ωB97M-V single point in our DFT code, with a search for lower electronic states, 2 runs (90 to 92 atoms): 84 to 90 s each on one H200.", "a run of our DFT code that needed more memory, 3 runs (92 to 100 atoms): 259 to 2,174 s each on 16 vCPUs (AMD EPYC).", "HSE06-D3(BJ) single point in our DFT code, with a search for lower electronic states (100 atoms): 1,663 s on 32 vCPUs (Intel Xeon).", "ωB97M-V single point in our DFT code, with a search for lower electronic states (100 atoms): 3,747 s on 32 vCPUs (Intel Xeon).", "HSE06-D3(BJ) single point in our DFT code, with a search for lower electronic states (105 atoms): 32 s on one H100.", "ωB97M-V single point in our DFT code, with a search for lower electronic states, 2 runs (92 to 105 atoms): 91 to 100 s each on one H100.", "search for a molecule's low forms with the learned potential OrbMol-v2, 3 runs (3 to 13 atoms): 8 to 30 s each on 8 vCPUs (AMD EPYC, Intel Xeon).", "r²SCAN+rVV10 relaxation of a molecule in our DFT code, with the learned potential OrbMol-v2 choosing the steps, 3 runs (3 to 13 atoms): 14 to 29 s each on 16 vCPUs (AMD EPYC).", "r²SCAN+rVV10 single point of a molecule in our DFT code, with a search for lower electronic states, 2 runs (3 to 5 atoms): 32 to 40 s each on 8 vCPUs (AMD EPYC).", "rev-vdW-DF2 single point of a molecule in our DFT code, with a search for lower electronic states, 2 runs (3 to 5 atoms): 18 to 21 s each on 8 vCPUs (AMD EPYC).", "RPBE single point of a molecule in our DFT code, with a search for lower electronic states, 2 runs (3 to 5 atoms): 11 to 13 s each on 8 vCPUs (AMD EPYC).", "HSE06-D3(BJ) single point of a molecule in our DFT code, with a search for lower electronic states, 2 runs (3 to 5 atoms): 20 to 28 s each on 8 vCPUs (AMD EPYC).", "ωB97M-V single point of a molecule in our DFT code, with a search for lower electronic states, 2 runs (3 to 5 atoms): 66 to 72 s each on 8 vCPUs (AMD EPYC).", "r²SCAN+rVV10 single point of a molecule in our DFT code, with a search for lower electronic states (13 atoms): 34 s on 16 vCPUs (AMD EPYC).", "rev-vdW-DF2 single point of a molecule in our DFT code, with a search for lower electronic states (13 atoms): 22 s on 16 vCPUs (AMD EPYC).", "RPBE single point of a molecule in our DFT code, with a search for lower electronic states (13 atoms): 14 s on 16 vCPUs (AMD EPYC).", "HSE06-D3(BJ) single point of a molecule in our DFT code, with a search for lower electronic states (13 atoms): 17 s on one H200.", "ωB97M-V single point of a molecule in our DFT code, with a search for lower electronic states (13 atoms): 32 s on one H200.", "r²SCAN+rVV10 single point of the bulk crystal in our DFT code, with a search for lower electronic states (5 atoms): 5 s on 16 vCPUs (AMD EPYC).", "rev-vdW-DF2 single point of the bulk crystal in our DFT code, with a search for lower electronic states (5 atoms): 4 s on 16 vCPUs (AMD EPYC).", "RPBE single point of the bulk crystal in our DFT code, with a search for lower electronic states (5 atoms): 5 s on 16 vCPUs (AMD EPYC).", "HSE06-D3(BJ) single point of the bulk crystal in our DFT code, with a search for lower electronic states (5 atoms): 13 s on one H200.", "ωB97M-V single point of the bulk crystal in our DFT code, with a search for lower electronic states (5 atoms): 15 s on one H200."]}